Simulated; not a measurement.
{"formula": "CuGaO2", "space_group": "P6_3/mmc", "property": "Seebeck coefficient against doping and temperature", "of": {"carriers": "holes"}, "method": {"name": "Boltzmann equation at a constant relaxation time, on HSE06's bands with spin–orbit coupling, as our own script fitted them to its levels and r²SCAN's", "program": "The DFT code and BoltzTraP2 26.3.1", "known_error": "In our only tests with gaps over 1 eV in r²SCAN, on three oxides and TiCoSb, whose gaps reach 2.2 eV, it fell short of all 14 measured coefficients, typically by a third. Our checks add no k-points between the lines that a note describes, so a value can occasionally be off by several times what they show, above all where many bands cross near an edge, as in a supercell."}, "notes": ["Each mass is that of one parabolic band with as many holes and the same conductivity or Seebeck coefficient.", "The values without an axis are for grains of all orientations side by side.", "While one sign of carrier conducts, the coefficient depends on how the relaxation time changes with energy, and not on its length. The second set of values has scattering in proportion to the density of states, which in doped crystals missed measurements by more, nearly always falling short, and sometimes had the wrong sign.", "Doping only moves the Fermi level in the static crystal's bands, which is crude at 10²¹ per cm³. Phonon drag and polarons are left out, and whether the crystal can be so doped or so heated isn't calculated.", "The remaining notes are on the crystal's structure and ground state.", "r²SCAN puts Cu's and Ag's filled d levels too high, so such a compound's gap is typically 0.8 to 1.5 eV too narrow, and can close."], "caution": "Some of these results are doubtful; see the notes after them.", "structure": {"cell": {"a": 2.966, "c": 11.432}, "sites": [["Cu", "2c", "1/3", "2/3", 0.25], ["Ga", "2a", 0, 0, 0], ["O", "4f", "1/3", "2/3", 0.0882]], "relaxed_in": "r²SCAN", "starting_structure": "a calculated one from the Alexandria database"}, "values": {"net_doping_per_cm3": [1e+18, 1e+19, 1e+20, 1e+21], "seebeck_coefficient_microvolt_per_K": {"300 K": [815, 616, 418, 219], "600 K": [865, 667, 468, 268], "900 K": [888, 689, 490, 290]}, "seebeck_coefficient_with_scattering_by_density_of_states_microvolt_per_K": {"300 K": [816, 617, 419, 221], "600 K": [886, 688, 489, 290], "900 K": [923, 724, 526, 326]}, "seebeck_coefficient_by_axis_microvolt_per_K": {"a": {"300 K": [818, 619, 421, 221], "600 K": [869, 671, 472, 272], "900 K": [892, 694, 495, 294]}, "c": {"300 K": [null, null, null, null], "600 K": [null, null, null, null], "900 K": [null, null, null, null]}}, "conductivity_over_relaxation_time_1e18_per_ohm_m_s": {"300 K": [0.0092, 0.092, 0.92, 9.9], "600 K": [0.011, 0.11, 1.2, 12], "900 K": [0.013, 0.13, 1.3, 13]}, "conductivity_over_relaxation_time_by_axis_1e18_per_ohm_m_s": {"a": {"300 K": [0.012, 0.12, 1.2, 13], "600 K": [0.015, 0.15, 1.5, 16], "900 K": [0.017, 0.17, 1.7, 17]}, "c": {"300 K": [null, null, null, null], "600 K": [null, null, null, null], "900 K": [null, null, null, null]}}, "fermi_level_below_the_valence_band_top_eV": {"300 K": [-0.18, -0.12, -0.06, 0.01], "600 K": [-0.4, -0.28, -0.16, -0.03], "900 K": [-0.63, -0.45, -0.27, -0.08]}, "conductivity_mass_in_electron_masses": {"300 K": [3.1, 3.1, 3.1, 2.8], "600 K": [2.5, 2.5, 2.4, 2.4], "900 K": [2.2, 2.2, 2.2, 2.2]}, "seebeck_mass_in_electron_masses": {"300 K": [12, 12, 12, 11], "600 K": [8.9, 8.9, 8.9, 8.4], "900 K": [7.0, 7.0, 7.0, 6.7]}, "highest_power_factor_over_relaxation_time_1e10_W_per_m_K2_s": {"300 K": 47, "600 K": 85, "900 K": 110}, "doping_at_that_power_factor_per_cm3": {"300 K": 1e+21, "600 K": 1e+21, "900 K": 1e+21}, "seebeck_coefficient_at_that_power_factor_microvolt_per_K": {"300 K": 219, "600 K": 268, "900 K": 290}, "gap_of_these_bands_eV": 2.44}, "ground_state": {"method": "r²SCAN", "program": "dft", "energy_above_hull_meV_per_atom": 0, "magnetic_order": "none"}, "notes_on_the_results": {"notes": ["The bands are r²SCAN's, corrected by a fit to HSE06's own levels at 44 k-points. Near the edges the fit misses a point that is left out of it by about 2 meV, on average.", "The bands have a gap of 2.44 eV, against a gap of 1.31 eV in r²SCAN with spin–orbit coupling.", "Within 0.3 eV of their top, the valence bands have maxima at H (2 valleys, shared by 2 bands). Valleys with a barrier of under 15 meV between them count as one. Where two bands cross, the interpolation can make the crossing look like a valley.", "The sums count the calculated bands' states within 1.2 eV of the band edges, with BoltzTraP2's limit on the Fermi function's argument (fd._FD_XMAX) set to 60. For the second set, our script finds the mean squared velocity at each energy in bins of 0.005 meV, on up to eight randomly shifted k-meshes.", "BoltzTraP2 interpolated the bands from 372 k-points that symmetry leaves distinct, and misses further points near the edges by about 1 meV. The crystal's lattice planes lie up to 11.4 Å apart, so each k-point near a band edge was put on a line of 16 across the zone, at right angles to those planes. As a check, the sums were repeated with lines of half as many, and with a Fourier series that is smoother from one line to the next, each time with other random shifts. That changes the given tables of Seebeck coefficients and conductivities by 2% or less, with a coefficient's size taken as at least 86 μV/K and at most 500. Any that it changes by over 5%, or doesn't give, is null, as is an axis's coefficient wherever its conductivity is. So is any mass or power factor that rests on one, or itself changes by over 10%, or whose best doping isn't settled.", "The highest power factor is sought among the dopings of 10¹⁷ to 10²¹ per cm³ that give the coefficient the carriers' own sign, and leave the Fermi level within 0.5 eV of the gap. At 300, 600 and 900 K it is still rising at one of those limits."]}, "run_times": {"this_property": ["r²SCAN+SOC single point with band energies, 2 runs (8 atoms, 128 k-points): 8 s (bands at 63 k-points) and 16 s (bands at 145 k-points) on 16 vCPUs (AMD EPYC).", "r²SCAN+SOC single point with band energies, 2 runs (8 atoms, 128 k-points): 14 s (bands at 14 k-points) and 14 s (bands at 22 k-points) on 4 vCPUs (AMD EPYC).", "Gaussian-process model of a hybrid's correction to the bands, 3 runs: 1 to 2 s each on 4 vCPUs (AMD EPYC), summing to 5 s.", "HSE06+SOC single point with band energies, 2 runs (8 atoms, 72 k-points, light settings): 41 s (bands at 12 k-points) and 56 s (bands at 18 k-points) on 16 vCPUs (AMD EPYC).", "r²SCAN+SOC single point with band energies, 2 runs (8 atoms, 128 k-points, bands at 98 k-points): 37 to 41 s each on 16 vCPUs (Intel Xeon).", "BoltzTraP2, band interpolation and Boltzmann transport, 3 runs (8 atoms, 5 bands): from 9 s (216 irreducible k-points) to 21 s (372 irreducible k-points) on 4 vCPUs (AMD EPYC), summing to 46 s.", "BoltzTraP2, band interpolation and search for valleys (8 atoms, 5 bands, 182 irreducible k-points): 3 s on 4 vCPUs (AMD EPYC).", "Together these used 59 vCPU-minutes."]}}